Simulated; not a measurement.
{"formula": "CuGaAl", "space_group": "P4/nmm", "property": "relaxed structure and formation energy", "method": {"name": "r²SCAN", "program": "dft", "known_error": "On alloys and other crystals with few anions or none in our tests, it missed measured formation enthalpies by 0.05 eV per atom and volumes by 1.5% on average. Its competing phases and elements may have used any of our builds. Put on one zero, their energies agreed within 0.13 meV per atom in nine of ten, but about one magnetic run in fifty ended in another state."}, "notes": ["A learned potential took the relaxation's first steps, and DFT finished it. No distortion of lower symmetry was looked for, except any that an order of spins or orbitals brings, so the crystal may be unstable against one.", "The hull is built from a list of measured and predicted phases of these elements, in the same method. Most of those were relaxed by a learned potential and then loosely by DFT, which in a few left the potential's cell as it was.", "In our tests the cohesive energies of 22 transition metals missed by 0.4 eV per atom on average, and a compound carries its elements' errors in proportion.", "The states at the Fermi level are averaged over about 0.1 eV.", "The formation energy is relative to fcc Cu, α-Ga and fcc Al."], "values": {"formation_energy_eV_per_atom": -0.155, "energy_above_hull_meV_per_atom": 12, "cohesive_energy_eV_per_atom": 3.6, "band_gap_eV": 0.0, "states_at_fermi_level_per_eV_per_atom": 0.28, "unenhanced_sommerfeld_coefficient_mJ_per_K2_per_mol_of_atoms": 0.66, "density_g_per_cm3": 5.65, "volume_Å3_per_atom": 15.71, "magnetic_order": "none", "dimensions_of_bonding": 3, "is_polar": false, "nearest_neighbours_Å": {"Cu–Al": 2.47, "Cu–Ga": 2.49}, "neighbours": {"Cu": "4 Al at 2.47 Å and 4 Ga at 2.49 Å", "Ga": "4 Cu at 2.49 Å, 2 Al at 2.84 Å and 4 Ga at 2.88 Å", "Al": "4 Cu at 2.47 Å, 2 Ga at 2.84 Å and 4 Al at 2.88 Å"}, "lowest_mixture_of_other_formulas": [{"formula": "CuAl", "space_group": "C2/m", "share_of_atoms": 0.667, "formation_energy_eV_per_atom": -0.238, "structure_is_from": "the Materials Project"}, {"formula": "Ga", "share_of_atoms": 0.333}], "energy_above_that_mixture_meV_per_atom": 3}, "structure": {"origin_choice": 2, "cell": {"a": 4.076, "c": 5.671}, "sites": [["Cu", "2c", 0.25, 0.25, 0.2527], ["Ga", "2a", 0.75, 0.25, 0], ["Al", "2b", 0.75, 0.25, 0.5]], "relaxed_in": "r²SCAN", "before_relaxation": {"source": "a calculated one from the Open Quantum Materials Database", "space_group": "P4/nmm", "origin_choice": 2, "cell": {"a": 4.112, "c": 5.758}, "sites": [["Cu", "2c", 0.25, 0.25, 0.2542], ["Ga", "2a", 0.75, 0.25, 0], ["Al", "2b", 0.75, 0.25, 0.5]]}}, "notes_on_the_results": {"notes": ["The crystal lies 12 meV per atom above another structure of this formula, one from Alexandria in space group F-43m. That structure has a formation energy of −0.168 eV per atom and 15.6 Å³ per atom, and is listed with 3 atoms in its primitive cell. On its own mesh of k-points, that structure's gap is zero in r²SCAN.", "No lower state came from starting with parallel spins."]}, "run_times": {"relaxation_and_ground_state": ["The learned potential PET-MAD, first guess at the structure, which DFT may not use (6 atoms): 11 s on 4 vCPUs (AMD EPYC).", "r²SCAN single point, 5 runs (6 atoms): from 5 s (360 k-points, light settings) to 12 s (864 k-points) on 4 vCPUs (AMD EPYC), summing to 40 s.", "r²SCAN relaxation (6 atoms, 392 k-points, 5 steps): 12 s on 4 vCPUs (AMD EPYC).", "r²SCAN relaxation (6 atoms, 864 k-points, 5 steps): 7 s on 16 vCPUs (AMD EPYC).", "r²SCAN single point with band energies (6 atoms, 490 k-points, bands at 205 k-points): 11 s on 4 vCPUs (Intel Xeon).", "Together these used 6.8 vCPU-minutes."]}}